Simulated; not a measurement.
{"formula": "BaMg2Ag2Ga2", "space_group": "R-3m", "property": "optical response and colour of a metal", "method": {"name": "r²SCAN", "program": "dft", "known_error": "In our tests on 21 metals, its reflectance near 633 nm missed the measured one by 4 percentage points in the median, but by 19 to 28 in copper, TiN and AuAl₂, and in an earlier test by 38 in VN."}, "notes": ["The spectrum is that of independent particles, without local fields or spin–orbit coupling. The free electrons' damping isn't calculated, but taken as 0.1 eV. The transitions between bands are smeared by 0.1 eV, and their lifetimes, which would smooth peaks and dips, are left out.", "A reflectance is a flat surface's at normal incidence, and the colour is that of its mirror reflection in daylight. They and ε are means over polarisations. The film is free-standing and has that mean ε, and the sunlight is AM1.5G. The sphere is far smaller than the wavelength, and a value for a range is a mean over photon energy. The dip is the lowest clear local minimum from 390 to 750 nm, and its place is only rough.", "r²SCAN puts the filled d bands of Ag too high, so any transitions from them begin too low, in a true metal by some tenths of an eV.", "The lowest plasmon is taken as the first energy at which ε₁ rises through zero with an ε₂ under 2, or under 5 if that zero is sharp. The strongest peak of energy loss can lie far higher. Over 8 eV ε₁ often grazes zero, so the plasmon can be many eV wide, and another zero could have counted. Its energy hasn't been tested against measurement."], "values": {"unscreened_plasma_energy_of_free_electrons_eV": 4.69, "least_unscreened_plasma_energy_over_polarisations_eV": 2.92, "polarisation_of_plasmon_and_onset": "across c", "lowest_plasmon_eV": 10.48, "interband_onset_eV": null, "reflectance_percent": {"450 nm": 45, "550 nm": 38, "633 nm": 53, "650 nm": 56}, "permittivity_at_633_nm": {"ε1": -3.5, "ε2": 8.2}, "dip_in_reflectance": {"wavelength_nm": 550, "reflectance_percent": 38}, "interband_ε2": {"0.5 eV": 103, "0.75 eV": 41, "1 eV": 20, "1.25 eV": 17, "1.5 eV": 11, "2 eV": 7.8, "3 eV": 13, "5 eV": 3.6}, "plasmonic_quality_−ε1/ε2_at_633_nm": 0.42, "colour_CIELAB": {"L*": 71, "a*": 10, "b*": -4, "C*": 10}, "sunlight_absorbed_by_an_opaque_piece_percent": 38, "daylight_through_a_10_nm_film_percent": 43, "width_of_hyperbolic_range_eV": 0.0, "absorption_of_a_small_sphere_in_water_um2_per_um3": {"400 to 700 nm": 21, "700 to 1350 nm": 6.0}, "mean_interband_ε2_from_800_to_2500_nm": 31}, "structure": {"cell": {"a": 4.565, "c": 27.107}, "sites": [["Ba", "3a", 0, 0, 0], ["Mg", "6c", 0, 0, 0.1394], ["Ag", "6c", 0, 0, 0.4407], ["Ga", "6c", 0, 0, 0.2477]], "relaxed_in": "r²SCAN", "starting_structure": "a calculated one from the Alexandria database"}, "ground_state": {"method": "r²SCAN", "program": "dft", "energy_above_hull_meV_per_atom": 80, "magnetic_order": "none"}, "notes_on_the_results": {"notes": ["The free electrons' plasma energy is 4.69 eV (5.4 across c and 2.9 along c). The plasmon is given for light polarised across c, where the crystal conducts best. That polarisation's ε₁ first rises through zero at 2.25 eV, but with an ε₂ of 9.0 that is too damped to count as a plasmon. The lowest zero that is sharp, or has little loss, is the plasmon at 10.48 eV.", "Up to 8 eV, the mean ε₂ of the transitions between bands has a local peak of 13 at 3.0 eV. For light polarised across c, the ε₂ of the transitions between bands is already over 1 at 0.3 eV, the lowest energy that is looked at, so no onset is given. A clear window, in which it stays under 1 just above the plasmon, is looked for only where the plasmon lies under 5 eV.", "At 633 nm, by axis, ε is −5.6 + 6.8i across c and 0.82 + 11i along c. Depending on the polarisation, it reflects 59% across c and 43% along c, a contrast of 16 points.", "Between 0.5 and 5 eV, a small sphere of it in water absorbs with its most prominent peak at 2.06 eV, where its cross-section for each volume is 27 μm² per μm³ and ε is −3.4 + 7.0i for the polarisation that absorbs most. By 5 eV that cross-section has risen further, to 132. The sphere's plasmon needs ε₁ near −3.5 and a small ε₂.", "From 2.39 eV to 3.52 eV, ε₁ is negative for one polarisation and positive for another, and that is the widest of several such stretches. But to count as hyperbolic it has to be larger in size than ε₂ in both, and no such range is 0.05 eV wide. Within that stretch it comes nearest at 3.11 eV, where ε is −5.6 + 12i across c and 7.4 + 15i along c."]}, "run_times": {"this_property": ["r²SCAN single point with independent-particle optics (7 atoms, 400 k-points, 100 bands, k·p interpolation between the k-points): 52 s on 4 vCPUs (AMD EPYC)."]}}